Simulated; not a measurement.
{"formula": "Fr2TlF3", "space_group": "Cmcm", "property": "band gap", "method": {"name": "HSE06, without phonons or spin–orbit coupling, but for the values that name the coupling", "program": "dft", "known_error": "In our tests on ten halides of Tl or Pb, HSE06 without spin–orbit coupling missed the measured gap by 0.3 eV on average, either way."}, "notes": ["The change that spin–orbit coupling makes to the gap is from HSE06 made self-consistent with it.", "In our tests on five halides of Tl or Pb, HSE06's gap with the coupling was 0.4 to 1.0 eV narrower than the measured one.", "Coordinates of k are in the reciprocal axes of the conventional cell.", "The remaining notes are on the crystal's structure and ground state.", "Nearly all the compounds of Fr from which the hull is built are copies of like elements' compounds, so a missing competing phase is likelier than usual."], "structure": {"cell": {"a": 16.421, "b": 6.239, "c": 6.284}, "sites": [["Fr", "8g", 0.155, 0.2274, 0.25], ["Tl", "4c", 0, 0.7106, 0.25], ["F", "4a", 0, 0, 0], ["F", "8g", 0.1613, 0.7377, 0.25]], "relaxed_in": "r²SCAN", "starting_structure": "a guess, made by putting other elements into another crystal's structure, with its cell estimated from like compounds, by learned potentials and a fit to DFT's volumes"}, "values": {"band_gap_eV": 3.57, "gap_type": "indirect", "valence_top_at": "zone-boundary point k = (1, 0, 0)", "conduction_bottom_at": "Γ", "least_direct_gap_eV": 3.65, "least_direct_gap_at": "Γ", "band_gap_with_spin_orbit_eV": 3.41, "least_direct_gap_with_spin_orbit_eV": 3.49}, "ground_state": {"method": "r²SCAN", "program": "dft", "energy_above_hull_meV_per_atom": 0, "band_gap_eV": 3.07, "band_gap_with_spin_orbit_eV": 2.89, "magnetic_order": "none"}, "notes_on_the_results": {"notes": ["The remaining notes are on the crystal's structure and ground state.", "The crystal's relaxation began in space group Cmc2_1 with 12 atoms in the primitive cell, and ended within 0.03 Å of the higher symmetry of space group Cmcm."]}, "run_times": {"this_property": ["HSE06 single point with band energies (12 atoms, 3×3×3 k-mesh, bands at 2 k-points): 21 s on 32 vCPUs (Intel Xeon).", "HSE06 single point with band energies (12 atoms, 15 k-points, bands at 1 k-point): 22 s on 16 vCPUs (Intel Xeon).", "HSE06+SOC single point with band energies (12 atoms, 15 k-points, bands at 1 k-point): 8.2 min on 32 vCPUs (Intel Xeon).", "Together these used 4.7 vCPU-hours."]}}